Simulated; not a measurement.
{"formula": "C14H16N2OS", "space_group": "P2_1", "property": "refractive index and optical absorption", "method": {"name": "r²SCAN+rVV10 by independent particles, moved to HSE06's gap, without excitons, local fields, phonons or spin–orbit coupling", "program": "dft", "known_error": "In our tests on three crystals of molecules or rare-gas atoms the refractive index was 6 to 9% too high, partly because their relaxed cells are denser than the measured ones."}, "notes": ["Local fields, which are strong in a molecule or a molecular ion, would lower the index most along its bonds, and can halve the birefringence, though they hardly changed a carbonate's.", "The onsets rest on HSE06's gap, which is too narrow in such crystals, and leave out excitons, which lower a real edge and so take back much of that error, or reverse it. In our two tests, that gap lay 0.3 and 0.4 eV above the measured edge of absorption.", "The remaining notes are on the crystal's structure and ground state.", "In a crystal of molecules, the gap in r²SCAN+rVV10 was typically 35 to 45% narrower than by G₀W₀ in our tests."], "structure": {"cell": {"a": 8.761, "b": 7.547, "c": 10.435, "beta": 110.31}, "sites": [["C", "2a", 0.0019, 0, 0.2086], ["C", "2a", 0.0313, 0.6713, 0.8416], ["C", "2a", 0.0271, 0.452, 0.6732], ["C", "2a", 0.0936, 0.7963, 0.7745], ["C", "2a", 0.0908, 0.5754, 0.6063], ["C", "2a", 0.1319, 0.9792, 0.8344], ["C", "2a", 0.1235, 0.7474, 0.6568], ["C", "2a", 0.2651, 0.5923, 0.2099], ["C", "2a", 0.281, 0.9813, 0.9636], ["C", "2a", 0.3317, 0.1641, 0.0254], ["C", "2a", 0.3225, 0.1848, 0.5834], ["C", "2a", 0.3716, 0.2371, 0.4782], ["C", "2a", 0.4148, 0.6437, 0.3149], ["C", "2a", 0.4731, 0.15, 0.1603], ["H", "2a", -0.0079, 0.2085, 0.0668], ["H", "2a", -0.0021, 0.3188, 0.6334], ["H", "2a", 0.0501, 0.904, 0.1554], ["H", "2a", 0.1147, 0.538, 0.5145], ["H", "2a", 0.147, 0.0723, 0.7593], ["H", "2a", 0.174, 0.8438, 0.6054], ["H", "2a", 0.197, 0.1831, 0.5776], ["H", "2a", 0.2283, 0.2294, 0.0415], ["H", "2a", 0.2675, 0.5664, 0.1078], ["H", "2a", 0.2577, 0.8939, 0.0388], ["H", "2a", 0.2968, 0.2823, 0.3779], ["H", "2a", 0.3651, 0.2459, 0.9524], ["H", "2a", 0.3809, 0.9214, 0.9387], ["H", "2a", 0.4406, 0.0658, 0.2323], ["H", "2a", 0.4199, 0.5907, 0.8539], ["H", "2a", 0.5095, 0.2794, 0.2082], ["O", "2a", 0.0011, 0.5414, 0.125], ["N", "2a", 0.135, 0.578, 0.2394], ["N", "2a", 0.4423, 0.1327, 0.6998], ["S", "2a", 0.4218, 0.7222, 0.4733]], "relaxed_in": "r²SCAN+rVV10", "starting_structure": "a measured one from the Crystallography Open Database"}, "values": {"refractive_index_at_long_wavelengths": 1.78, "electronic_permittivity": 3.15, "refractive_index_at_589_nm": 1.83, "refractive_index_at_589_nm_by_polarisation": {"along b": 1.72, "along c": 1.84, "perpendicular to the bc plane": 1.93}, "birefringence_at_long_wavelengths": 0.16, "birefringence_at_589_nm": 0.209, "abbe_number": 16, "onset_of_direct_absorption_at_1_per_μm_eV": 3.71, "onset_above_band_gap_eV": 0.01, "onset_of_direct_absorption_at_10_per_μm_eV": 3.71, "direct_absorption_at_589_nm_per_μm": 0, "efficiency_of_an_ideal_solar_cell_0.5_μm_thick_by_direct_absorption_percent": 0.5}, "ground_state": {"method": "r²SCAN+rVV10", "program": "dft", "energy_above_hull_meV_per_atom": 235, "magnetic_order": "none"}, "notes_on_the_results": {"notes": ["Every transition is moved up by 0.83 eV, which makes the least direct gap 3.71 eV, as in HSE06. That is also its band gap, to within 0.02 eV.", "The transition across r²SCAN+rVV10's least direct gap, at Γ, is weak: its Kane energy 2|p|²/m is 0.87 eV, as a mean over polarisations. The first transition at that point whose mean Kane energy is 1 eV or more lies 2.13 eV higher. But absorption is strong just above that gap, so the transition across the least direct gap doesn't describe the edge.", "Some polarisation reaches 1 per μm at 3.71 eV, and at 4.41 eV all of them do, a spread of 0.70 eV. The first polarisation lies at 45° from a and the last at 17° from c, 82° apart. In between, the strongest absorption falls back to 0.06 per μm, at 4.24 eV.", "Up to 11 eV, the mean ε₂, smoothed by 0.1 eV, has 7 peaks, of which the lowest in energy and the most prominent are 3.0 at 3.8 eV, 7.3 at 6.1 eV, 1.9 at 7.7 eV and 1.9 at 8.6 eV.", "The remaining notes are on the crystal's structure and ground state.", "Its volume ends 8% smaller than in the measured structure from which it began. The calculation leaves out thermal and zero-point expansion."]}, "run_times": {"this_property": ["HSE06 single point with band energies (68 atoms, 18 k-points, bands at 7 k-points): 71 s on 32 vCPUs (Intel Xeon).", "r²SCAN+rVV10 single point with independent-particle optics (68 atoms, 30 k-points, 254 bands, k·p interpolation between the k-points): 52 s on 16 vCPUs (AMD EPYC).", "r²SCAN+rVV10 single point with independent-particle optics (68 atoms, 30 k-points, 1 k-point for the optics, 94 empty bands): 42 s on 16 vCPUs (Intel Xeon).", "Together these used 63 vCPU-minutes."]}}